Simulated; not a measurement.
{"formula": "RbNaMg2As2", "space_group": "P4mm", "property": "relaxed structure and formation energy", "method": {"name": "r²SCAN+rVV10", "program": "dft"}, "notes": ["A learned potential took the relaxation's first steps, and DFT finished it. No distortion of lower symmetry was looked for, except any that an order of spins or orbitals brings, so the crystal may be unstable against one.", "The hull is built from a list of measured and predicted phases of these elements, in the same method. Most of those were relaxed by a learned potential and then loosely by DFT, which in a few left the potential's cell as it was.", "A label such as As1 counts that element's sites, in the structure's order.", "The formation energy is relative to bcc Rb, bcc Na, hcp Mg and grey As.", "Our list of phases has no other structure of this formula, so none was compared.", "The gap in r²SCAN+rVV10 is typically 20 to 30% too narrow, by our tests."], "structure": {"cell": {"a": 4.47, "c": 7.922}, "sites": [["Rb", "1a", 0, 0, 0], ["Na", "1b", 0.5, 0.5, 0.3125], ["Mg", "2c", 0.5, 0, 0.6262], ["As", "1a", 0, 0, 0.4315], ["As", "1b", 0.5, 0.5, 0.8108]], "relaxed_in": "r²SCAN+rVV10", "before_relaxation": {"source": "a calculated one from the Open Quantum Materials Database", "space_group": "P4mm", "cell": {"a": 4.481, "c": 8.066}, "sites": [["Rb", "1a", 0, 0, 0], ["Na", "1b", 0.5, 0.5, 0.3152], ["Mg", "2c", 0.5, 0, 0.6251], ["As", "1a", 0, 0, 0.429], ["As", "1b", 0.5, 0.5, 0.8097]]}}, "values": {"formation_energy_eV_per_atom": -0.779, "energy_above_hull_meV_per_atom": 32, "cohesive_energy_eV_per_atom": 2.73, "band_gap_eV": 1.31, "gap_is_direct": false, "least_direct_gap_eV": 1.36, "density_g_per_cm3": 3.22, "volume_Å3_per_atom": 26.38, "magnetic_order": "none", "dimensions_of_bonding": 3, "is_polar": true, "nearest_neighbours_Å": {"Mg–As": 2.67, "Na–As": 3.3, "Rb–As": 3.42}, "neighbours": {"Rb": "5 As (1 at 3.42 and 4 at 3.50 Å) [RbAs₅ square pyramid]", "Na": "4 As at 3.30 Å [NaAs₄, all to one side, with angles of 85 and 147°; 2 more As at 3.95 to 3.97 Å]", "Mg": "4 As (2 at 2.67 and 2 at 2.72 Å) [MgAs₄ tetrahedron]", "As1": "4 Mg at 2.72 Å, 4 Na at 3.30 Å and 1 Rb at 3.42 Å", "As2": "4 Mg at 2.67 Å and 4 Rb at 3.50 Å"}, "shortest_distances_of_other_pairs_Å": {"Mg–Mg": 3.16, "Na–Mg": 3.34, "Rb–Mg": 3.71}, "lowest_mixture_of_other_formulas": [{"formula": "NaMgAs", "space_group": "Pnma", "share_of_atoms": 0.5, "formation_energy_eV_per_atom": -0.785, "structure_is_from": "our own calculations"}, {"formula": "RbMgAs", "space_group": "P4/nmm", "share_of_atoms": 0.5, "formation_energy_eV_per_atom": -0.837, "structure_is_by_analogy": true}], "energy_above_that_mixture_meV_per_atom": 32}, "notes_on_the_results": {"notes": ["Through its 4 As, Na shares edges with 4 Na and 4 Mg, and corners with 4 Na (Na–As–Na 147°) and 8 Mg. Through its 4 As, Mg shares edges with 2 Na and 4 Mg, and corners with 4 Na and 4 Mg (Mg–As–Mg 111 to 114°). That count leaves out Rb.", "No moments survive from a start with parallel spins.", "The band gap is indirect, from Z to Γ. The least direct gap lies at Γ."], "on_the_method": {"known_error": "On compounds with a large volume per atom in our tests, it missed measured formation enthalpies by 0.06 eV per atom and volumes by 1.7% on average. Its competing phases and elements may have used any of our builds. Put on one zero, their energies agreed within 0.13 meV per atom in nine of ten, but about one magnetic run in fifty ended in another state."}}, "run_times": {"relaxation_and_ground_state": ["The learned potential PET-MAD, first guess at the structure, which DFT may not use (6 atoms): 9 s on 4 vCPUs (AMD EPYC).", "r²SCAN+rVV10 single point, 2 runs (6 atoms): 10 s (294 k-points) and 12 s (75 k-points, spin-polarised) on 4 vCPUs (Intel Xeon).", "r²SCAN+rVV10 relaxation (6 atoms, 75 k-points, 6 steps): 10 s on 4 vCPUs (Intel Xeon).", "r²SCAN+rVV10 single point with band energies, 2 runs (6 atoms, 75 k-points): 9 s (bands at 11 k-points) and 15 s (bands at 64 k-points) on 4 vCPUs (Intel Xeon).", "Together these used 4.3 vCPU-minutes."]}}